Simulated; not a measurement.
{"formula": "BiAl2S4", "space_group": "P4/nnc", "property": "elastic stiffness", "method": {"name": "r²SCAN, from the stresses under strains of about 1% with the atoms relaxed, at 0 K", "program": "dft", "known_error": "In our tests of r²SCAN on semiconductors and insulators without moments, the bulk modulus was typically 6% from the measured one (167 crystals), and the shear modulus 4%, mostly too high (57)."}, "notes": ["The constants are the independent ones, in Voigt's notation, with x along a and y in the plane of a and b.", "The first three moduli are a polycrystal's, as Hill's means of Reuss's and Voigt's bounds, and they give the sound speeds and the Debye temperature. The hydrostatic bulk modulus is a single crystal's, in the limit of zero pressure. The minimum conductivity is Cahill's estimate of what vibrations alone would carry in the same solid fully disordered, at high temperature, and isn't the crystal's.", "An elastically stable crystal can still have unstable vibrations.", "The values leave out spin–orbit coupling.", "The remaining notes are on the crystal's structure and ground state.", "Without spin–orbit coupling, the gap in r²SCAN of a compound of Pb, Bi or Po can be far wider than the real one, as it is in PbTe and Bi₂Te₃.", "With spin–orbit coupling a gap in r²SCAN is usually too narrow, so it needn't be nearer the real one than the gap without."], "values": {"bulk_modulus_GPa": 25.2, "shear_modulus_GPa": 21.1, "young_modulus_GPa": 49.5, "poisson_ratio": 0.17, "elastically_stable": true, "elastic_constants_GPa": {"C11": 55.5, "C12": -2.5, "C13": 8.4, "C33": 103, "C44": 18.2, "C66": 11.9}, "density_g_per_cm3": 3.75, "hydrostatic_bulk_modulus_GPa": 23.6, "bulk_modulus_bounds_GPa": [23.6, 26.9], "shear_modulus_bounds_GPa": [19.3, 23.0], "universal_anisotropy_index": 1.1, "bulk_over_shear_modulus": 1.2, "young_moduli_along_x_y_z_GPa": [54.6, 54.6, 100], "linear_compressibilities_along_x_y_z_per_TPa": [17.8, 17.8, 6.83], "longitudinal_sound_speed_km_per_s": 3.78, "transverse_sound_speed_km_per_s": 2.37, "mean_sound_speed_km_per_s": 2.61, "debye_temperature_K": 267, "minimum_lattice_thermal_conductivity_W_per_m_K": 0.56}, "structure": {"origin_choice": 2, "cell": {"a": 7.621, "c": 11.944}, "sites": [["Bi", "4e", 0.25, 0.25, 0.1188], ["Al", "4c", 0.25, 0.75, 0.75], ["Al", "4d", 0.25, 0.75, 0], ["S", "16k", 0.0895, 0.5944, 0.6251]], "relaxed_in": "r²SCAN", "starting_structure": "a calculated one from the Materials Project"}, "ground_state": {"method": "r²SCAN", "program": "dft", "energy_above_hull_meV_per_atom": 0, "magnetic_order": "none"}, "run_times": {"this_property": ["r²SCAN relaxation in a fixed cell for the elastic constants, 5 runs (28 atoms, 36 k-points): from 11 s (3 steps) to 33 s (4 steps) on 16 vCPUs (AMD EPYC), summing to 2.0 min."]}}